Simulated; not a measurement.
{"formula": "Rb2ZnPH", "space_group": "P2_1/m", "property": "band gap", "method": {"name": "HSE06, without phonons or spin–orbit coupling, but for the values that name the coupling", "program": "dft", "known_error": "In our tests on 150 semiconductors to which it gave 1 to 4 eV, HSE06 missed the measured gap by 0.3 eV on average, and was up to about 1 eV too narrow in ionic ones."}, "notes": ["HSE06's band edges were sought on its k-mesh, at points where the ground state's bands lie at or near their edges, and where its own levels pointed to a narrower gap. So a place that symmetry doesn't fix is usually taken from those bands, and is only rough.", "Coordinates of k are in the reciprocal axes of the conventional cell."], "structure": {"cell": {"a": 7.071, "b": 4.059, "c": 9.776, "beta": 109.84}, "sites": [["Rb", "2e", 0.1852, 0.25, 0.4056], ["Rb", "2e", 0.2202, 0.25, 0.9509], ["Zn", "2e", 0.5332, 0.25, 0.7524], ["P", "2e", 0.6345, 0.25, 0.2851], ["H", "2e", 0.789, 0.25, 0.8216]], "relaxed_in": "r²SCAN+rVV10", "starting_structure": "a calculated one from the Alexandria database"}, "values": {"band_gap_eV": 2.54, "gap_type": "indirect", "valence_top_at": "near k = (0.49, 0.43, 0)", "conduction_bottom_at": "near k = (0.3, 0, −0.25)", "least_direct_gap_eV": 2.69, "least_direct_gap_at": "near k = (0.3, 0, −0.25)", "band_gap_with_spin_orbit_eV": 2.54}, "ground_state": {"method": "r²SCAN+rVV10", "program": "dft", "energy_above_hull_meV_per_atom": 30, "band_gap_eV": 2.09, "magnetic_order": "none"}, "notes_on_the_results": {"notes": ["Spin–orbit coupling doesn't change the gap in r²SCAN on this structure, and so is taken not to change HSE06's."]}, "run_times": {"this_property": ["HSE06 single point with band energies (10 atoms, 36 k-points, bands at 9 k-points): 11 s on 16 vCPUs (AMD EPYC).", "r²SCAN single point, 2 runs (10 atoms): 6 s (36 k-points) and 13 s (144 k-points) on 4 vCPUs (Intel Xeon).", "r²SCAN single point with band energies (10 atoms, 36 k-points, bands at 98 k-points): 10 s on 16 vCPUs (Intel Xeon).", "r²SCAN single point with band energies, 2 runs (10 atoms, 36 k-points): 11 s (bands at 26 k-points) and 12 s (bands at 61 k-points) on 4 vCPUs (Intel Xeon).", "r²SCAN+SOC single point with band energies (10 atoms, 36 k-points, with a search for the band edges over many further k-points): 12 s on 16 vCPUs (Intel Xeon).", "Together these used 12 vCPU-minutes.", "Of these, the runs added for a study of the band edges with spin–orbit coupling (methods run: r²SCAN, r²SCAN+SOC) used 8.7 vCPU-minutes.", "A calculation may also rest on runs that weren't added for it."]}}